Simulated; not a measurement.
{"material": "amorphous Si₅₄La₃₉Mg₇ oxide", "family": "silicate glasses and oxynitrides", "design": {"base": "Si", "second": "Mg", "second_percent": 7, "third": "La", "third_percent": 39, "fourth": null, "fourth_percent": 0, "nitrogen": 0}, "nominal_atomic_percent": {"La": 14.26, "Mg": 2.56, "O": 63.44, "Si": 19.74}, "method": "One cell of this glass, which learned potentials quenched from the melt and DFT then relaxed. One cell's values scatter about the glass's. Springs kept the hot anions from pairing. So fast a quench leaves more disorder than a real glass has, and the composition may really crystallise or unmix. VASP then calculated the cells in r²SCAN+rVV10 at one k-point, without spin. A cell counts as relaxed if no force is over 0.15 eV/Å. A learned potential proposes how the ions follow a strain or a field, and directions in which it slides are pinned. That can leave one cell's modulus a fifth too high. The moduli are Voigt's averages, an upper bound. Neighbours are counted within 1.32 times the cation's usual distance to its three nearest anions, and their means are over the cations. The mean bond length averages each kind of bond's median. The formation energy is from the elements' crystals and molecules, whose runs had their own cutoff and k-meshes, with no correction. The electrons' responses are plain r²SCAN's. The spectrum is of independent electrons on a finer mesh, with the empty bands raised by HSE06's shift. Tauc's line is fitted where α is 30,000 to 200,000 per cm, and no gap is given where it ends well below the cells' lowest transitions. The index is at 633 nm, from ε∞ in a finite field, with that spectrum's dispersion.", "check_against_measurements": {"summary": "Against measurements on dense films and bulk glasses of oxides and oxynitrides, this method's mean error, and its root-mean-square error in a change, were: density 1% low and 5% (45 cases); Young's modulus 18% low and 21% (29 cases); index 1% high and 3% (34 cases); dielectric constant κ 3% low and 37% (76 cases); Tauc gap 13% low and 23% (31 cases, and 1 with no value). Over amorphous materials of all sorts, they were 1% high and 2% for 50 bond lengths, and 1% high and 13% for 53 coordination numbers. No formation energy or thermal conductivity was compared.", "properties": {"density": {"bar": "met", "least_change_taken_as_resolved": "12%"}, "Young's modulus": {"bar": "missed, with an error in a change of 21% (23% among films), against a bar of 11% and 64% for predicting no change", "least_change_taken_as_resolved": "26%"}, "refractive index": {"bar": "missed, with an error in a change of 4.1% among films, against a bar of 3.5% and 19% for predicting no change", "least_change_taken_as_resolved": "7%"}, "dielectric constant κ": {"bar": "missed, with an error in a change of 37% (45% among films), against a bar of 15% and 90% for predicting no change", "least_change_taken_as_resolved": "45%"}, "Tauc gap": {"bar": "missed, with an error in a change of 23%, against a bar of 9% and 39% for predicting no change", "least_change_taken_as_resolved": "26%"}, "mean bond length": {"bar": "missed, with an error in a change of 2.7% among films, against a bar of 2% and 22% for predicting no change", "least_change_taken_as_resolved": "4%"}, "mean coordination number": {"bar": "missed, with an error in a change of 13% (15% among films), against a bar of 10% and 69% for predicting no change", "least_change_taken_as_resolved": "17%"}}}, "known_limit": "In the comparison with measurements, five of nine films with much La or Zr had a calculated κ of 1.6 to 1.8 times the measured one, though two of LaLuO₃ had a third too little. So a rise in κ that comes from adding either may not be real.", "atoms_in_the_cell": {"La": 14, "Mg": 2, "O": 61, "Si": 19}, "density_g_per_cm3": 4.324, "youngs_modulus_gpa": 71.481, "mean_coordination": 5.343, "mean_bond_length_angstrom": 2.126, "formation_energy_ev_per_atom": -3.342, "static_dielectric_constant": 12.904, "refractive_index": 1.766, "tauc_gap_ev": 6.309, "bulk_modulus_gpa": 69.402, "shear_modulus_gpa": 26.906, "electronic_dielectric_constant": 3.065, "hse06_gap_between_levels_at_gamma_ev": 5.994, "failures": [], "structure_from_the_learned_potential": {"cubic_cell_side_angstrom": 11.052, "positions_angstrom": {"La": [[2.854, 10.781, 8.988], [2.246, 4.09, 10.801], [9.002, 3.883, 8.756], [7.594, 9.189, 4.485], [4.063, 10.374, 2.367], [8.042, 1.931, 3.129], [9.291, 0.087, 7.33], [10.813, 10.396, 1.306], [4.581, 3.498, 2.826], [7.947, 6.934, 0.32], [0.998, 2.636, 6.618], [4.995, 6.792, 8.706], [8.867, 7.44, 7.268], [4.647, 6.99, 4.27]], "Mg": [[1.401, 8.394, 3.633], [1.436, 5.469, 2.764]], "O": [[9.925, 2.948, 5.799], [9.57, 3.171, 2.036], [6.306, 2.58, 9.663], [0.461, 4.876, 1.085], [9.362, 0.32, 4.543], [1.862, 2.11, 9.198], [10.749, 6.761, 9.191], [4.855, 4.649, 7.643], [6.456, 10.612, 2.641], [3.63, 6.981, 6.567], [3.727, 2.604, 6.115], [0.373, 0.191, 10.163], [10.378, 5.295, 4.665], [5.563, 6.265, 0.026], [4.798, 7.947, 2.044], [9.553, 7.806, 4.873], [3.165, 10.057, 0.11], [10.447, 1.901, 8.41], [7.864, 2.135, 7.617], [0.952, 6.725, 6.967], [3.129, 9.165, 4.31], [2.247, 5.723, 9.152], [8.253, 8.791, 2.09], [8.714, 6.193, 2.854], [6.223, 5.288, 2.69], [5.362, 8.933, 5.501], [4.593, 4.719, 4.906], [7.062, 0.126, 9.041], [3.459, 5.619, 1.774], [5.398, 1.236, 7.356], [3.347, 7.406, 10.943], [1.014, 1.328, 1.583], [4.181, 2.973, 0.257], [5.019, 9.409, 9.183], [0.333, 0.26, 6.228], [10.263, 9.147, 8.347], [9.056, 4.802, 11.009], [0.824, 1.61, 4.193], [3.268, 1.39, 2.922], [1.338, 8.704, 9.986], [2.114, 6.558, 4.476], [2.423, 4.69, 6.363], [10.825, 2.922, 10.68], [7.998, 4.232, 4.417], [2.048, 3.578, 2.9], [7.373, 6.857, 9.025], [8.005, 9.431, 6.651], [6.999, 6.75, 4.758], [8.61, 0.259, 1.341], [5.979, 2.107, 4.682], [5.173, 0.556, 10.721], [6.346, 2.294, 1.405], [8.746, 5.107, 6.788], [1.774, 8.733, 1.692], [9.897, 8.517, 10.938], [0.176, 4.445, 8.143], [6.825, 9.594, 0.119], [0.419, 10.097, 3.679], [3.137, 9.833, 7.01], [0.156, 7.042, 2.891], [4.311, 0.206, 5.17]], "Si": [[10.187, 3.978, 0.816], [4.386, 6.758, 1.021], [7.542, 10.115, 1.521], [9.284, 4.359, 5.461], [9.987, 6.675, 3.819], [6.603, 1.579, 8.388], [11.011, 0.239, 4.642], [2.374, 8.654, 0.221], [0.345, 1.714, 9.712], [0.849, 5.886, 8.389], [5.541, 2.153, 0.024], [4.049, 4.239, 6.338], [2.253, 6.328, 6.07], [10.802, 8.368, 9.637], [4.964, 1.547, 5.776], [3.945, 9.724, 5.636], [1.734, 1.981, 2.846], [6.003, 10.349, 9.991], [7.415, 5.605, 3.691]]}}, "structure_relaxed_by_dft": {"cubic_cell_side_angstrom": 11.039, "positions_angstrom": {"La": [[2.833, 10.761, 8.971], [2.222, 4.055, 10.778], [8.959, 3.893, 8.762], [7.588, 9.185, 4.478], [4.057, 10.376, 2.363], [8.033, 1.929, 3.137], [9.289, 0.078, 7.35], [10.807, 10.376, 1.31], [4.571, 3.508, 2.824], [7.946, 6.933, 0.326], [0.978, 2.646, 6.599], [5.014, 6.77, 8.696], [8.895, 7.422, 7.237], [4.631, 6.985, 4.256]], "Mg": [[1.398, 8.387, 3.634], [1.46, 5.474, 2.737]], "O": [[9.908, 2.926, 5.754], [9.577, 3.176, 2.072], [6.31, 2.579, 9.66], [0.468, 4.871, 1.074], [9.34, 0.312, 4.515], [1.845, 2.085, 9.186], [10.729, 6.746, 9.195], [4.838, 4.621, 7.65], [6.452, 10.61, 2.635], [3.626, 6.978, 6.569], [3.703, 2.597, 6.096], [0.316, 0.177, 10.141], [10.357, 5.295, 4.663], [5.577, 6.271, 0.032], [4.816, 7.962, 2.043], [9.558, 7.81, 4.852], [3.173, 10.042, 0.106], [10.409, 1.921, 8.399], [7.854, 2.138, 7.601], [0.946, 6.726, 6.972], [3.121, 9.148, 4.301], [2.242, 5.709, 9.156], [8.243, 8.775, 2.1], [8.702, 6.187, 2.844], [6.202, 5.309, 2.684], [5.356, 8.915, 5.479], [4.589, 4.723, 4.909], [7.055, 0.126, 9.026], [3.48, 5.633, 1.812], [5.379, 1.237, 7.351], [3.344, 7.385, 10.939], [1.044, 1.316, 1.563], [4.172, 2.971, 0.256], [5.011, 9.383, 9.176], [0.326, 0.273, 6.221], [10.262, 9.131, 8.336], [9.034, 4.792, 11.015], [0.817, 1.62, 4.176], [3.278, 1.4, 2.942], [1.334, 8.69, 9.987], [2.108, 6.556, 4.471], [2.413, 4.688, 6.356], [10.796, 2.911, 10.679], [7.968, 4.232, 4.41], [2.057, 3.582, 2.87], [7.402, 6.81, 8.996], [8.018, 9.415, 6.645], [6.991, 6.759, 4.755], [8.611, 0.258, 1.329], [5.975, 2.107, 4.681], [5.186, 0.552, 10.734], [6.344, 2.32, 1.417], [8.737, 5.087, 6.78], [1.787, 8.727, 1.7], [9.882, 8.514, 10.938], [0.169, 4.434, 8.133], [6.835, 9.569, 0.111], [0.43, 10.093, 3.671], [3.121, 9.817, 7.0], [0.17, 7.031, 2.868], [4.306, 0.199, 5.163]], "Si": [[10.174, 3.972, 0.831], [4.399, 6.759, 1.029], [7.538, 10.102, 1.517], [9.265, 4.343, 5.444], [9.986, 6.669, 3.799], [6.593, 1.582, 8.373], [10.994, 0.248, 4.632], [2.381, 8.64, 0.226], [0.317, 1.708, 9.7], [0.844, 5.873, 8.389], [5.541, 2.155, 0.033], [4.035, 4.227, 6.336], [2.245, 6.329, 6.067], [10.789, 8.356, 9.636], [4.947, 1.544, 5.766], [3.937, 9.706, 5.627], [1.742, 1.984, 2.836], [5.997, 10.33, 9.98], [7.399, 5.609, 3.684]]}}, "run_times": ["melt and quench on the learned potential PET-MAD-S 1.6 (with VASP's single points, to correct its pressure), 6 runs (96 to 101 atoms): 6,259 to 8,289 s each on 4 vCPUs (AMD EPYC, Intel Xeon).", "r²SCAN+rVV10 relaxation in VASP, 6 runs (96 to 101 atoms): 427 to 1,043 s each on 16 vCPUs (AMD EPYC, Intel Xeon).", "r²SCAN response to a field in VASP, 4 runs (96 to 101 atoms): 1,144 to 2,321 s each on 16 vCPUs (AMD EPYC, Intel Xeon).", "r²SCAN+rVV10 force constants in VASP, 4 runs (96 to 101 atoms): 890 to 1,282 s each on 16 vCPUs (AMD EPYC, Intel Xeon).", "r²SCAN+rVV10 elastic constants in VASP, 6 runs (96 to 101 atoms): 1,440 to 2,988 s each on 16 vCPUs (AMD EPYC).", "HSE06 levels in VASP, 4 runs (96 to 101 atoms): 185 to 364 s each on 16 vCPUs (AMD EPYC, Intel Xeon).", "r²SCAN optical spectrum in VASP, 4 runs (96 to 101 atoms): 868 to 1,349 s each on 16 vCPUs (AMD EPYC, Intel Xeon)."]}